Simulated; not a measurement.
{"formula": "Sb2Se2S", "space_group": "R-3m", "property": "refractive index and optical absorption", "method": {"name": "r²SCAN+rVV10 by independent particles, moved to HSE06's gap, without excitons, local fields, phonons or spin–orbit coupling", "program": "dft"}, "notes": ["The remaining notes are on the crystal's structure and ground state.", "With spin–orbit coupling a gap in r²SCAN+rVV10 is usually too narrow, so it needn't be nearer the real one than the gap without."], "caution": "Some of these results are doubtful; see the notes after them.", "values": {"refractive_index_at_589_nm": null, "onset_of_direct_absorption_at_1_per_μm_eV": null}, "structure": {"cell": {"a": 3.984, "c": 28.557}, "sites": [["Sb", "6c", 0, 0, 0.395], ["Se", "6c", 0, 0, 0.2169], ["S", "3a", 0, 0, 0]], "relaxed_in": "r²SCAN+rVV10", "starting_structure": "a calculated one from the Alexandria database"}, "ground_state": {"method": "r²SCAN+rVV10", "program": "dft", "energy_above_hull_meV_per_atom": 24, "magnetic_order": "none"}, "notes_on_the_results": {"notes": ["The unshifted direct gap is under 0.15 eV. The dipoles grow as one over that gap, and a shift doesn't shrink them, so the absorption near the edge can be far too high. So none of the figures in these notes is given as a value.", "Optical spectrum by independent particles, in the DFT code with r²SCAN+rVV10, without excitons, local fields, phonons or spin–orbit coupling. Every transition is moved up by 0.19 eV, which makes the least direct gap 0.31 eV, as in HSE06. That is also its band gap.", "The transition across r²SCAN+rVV10's least direct gap, at Γ, is weak: its Kane energy 2|p|²/m is 0.59 eV, as a mean over polarisations (0.00 across c and 1.8 along c). The first one at that point whose mean Kane energy is 1 eV or more lies 0.89 eV higher.", "Averaged over polarisations, absorption reaches 1 per μm (10⁴ cm⁻¹) at 0.71 eV, which is 0.40 eV above the band gap of 0.31 eV, and 10 per μm at 1.36 eV. At 589 nm (2.10 eV) it is 50 per μm. Direct absorption that is under 1 per μm, but can still matter in a thick piece, begins at the least direct gap of 0.31 eV.", "Some polarisation reaches 1 per μm at 0.34 eV, and at 0.73 eV all of them do, a spread of 0.39 eV. By axis, it is first reached at 0.73 eV across c and 0.34 eV along c.", "Up to 7 eV, the mean ε₂ has peaks of 29 at 2.3 eV and 32 at 3.0 eV.", "With the ions held, the mean permittivity is 21.61 in the static limit, for a long-wave index of 4.65 and a birefringence of 0.344. At 589 nm the mean refractive index is 5.66 (6.11 across c and 4.74 along c), with a birefringence of 1.374. That photon's energy lies above the direct gap, so the index there is the real part of a complex one, and can change fast with the wavelength. The mean index doesn't rise from 656 nm to 486, where it is 5.68 and 4.75, so it has no Abbe number.", "Sunlight (AM1.5G) offers 68.9 mA/cm² above the band gap of 0.31 eV, of which a film 500 nm thick on a mirror, with no reflection at its front, absorbs 60.8. With only the radiative loss of a perfect absorber with that gap, the film's efficiency would be 4.5%.", "The shift exceeds the gap that it corrects, so the strength of the absorption near the edge is uncertain. Local fields would lower the index and the absorption most for light polarised perpendicular to its layers. If p, d or f levels of Sb form a band edge, spin–orbit coupling mixes them, which can brighten a weak or forbidden transition, though not one that parity forbids, and can shrink the spread between polarisations.", "The remaining notes are on the crystal's structure and ground state.", "Learned potentials relaxed some other structures of this formula and put them higher, and DFT didn't calculate them, so one may still be lower.", "In r²SCAN+rVV10, a gap as narrow as this crystal's is often half the real one, or less."], "on_the_method": {"known_error": "Our tests don't cover a spectrum that fails its checks."}}, "run_times": {"this_property": ["HSE06 single point with band energies, 3 runs (5 atoms, 121 k-points, bands at 3 k-points): 30 to 46 s each on 16 vCPUs, summing to 1.8 min.", "r²SCAN+rVV10 single point with independent-particle optics, 2 runs (5 atoms, 338 k-points): 11 s (1 k-point for the optics, 8 empty bands) and 57 min (25 empty bands) on 4 vCPUs.", "Together these used 4.3 vCPU-hours."]}}